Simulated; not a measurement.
{"formula": "CoIr3", "space_group": "I4/mmm", "property": "surface energy and work function", "of": {"face": "(1 0 1)", "terminations": ["Ir, with Ir at 0.85 Å and Ir at 1.70 Å beneath it as cut", "Co, with Ir at 0.85 Å beneath it as cut"]}, "method": {"name": "r²SCAN on a slab", "program": "dft", "known_error": "In our r²SCAN tests on four faces of Fe and Ni, work functions were 0.25 to 1.0 eV too low, and Fe's mean surface energy matched measurement; other magnets' are untested."}, "notes": ["The slab was started in the crystal's magnetic order, and no other was tried at the face.", "The surface stress is rough: in our test on one face of a metal, it went from 0.8 to 1.9 N/m with the mesh and the thickness.", "The moments are sizes, for each element's outermost atoms, however deep those lie. Each is within a sphere whose radius is about 0.4 of its atom's shortest bond, so a change in that bond at the face changes the value by that alone.", "The cut breaks 37.5 Co–Ir (2.67 to 2.69 Å) and 25.0 Ir–Ir (2.67 to 2.69 Å) bonds per nm², for the two new faces together.", "The slab's two sides differ, so its energy and stress are their means, and any pair of numbers is in the order of the terminations.", "The slab is bare and stoichiometric. A learned potential (PET-OMat) chose its cut and starting positions, from which r²SCAN relaxed it, with its middle held. A reconstruction may have been missed, and no other thickness was tried.", "The values leave out spin–orbit coupling.", "The remaining notes are on the crystal's structure and ground state.", "r²SCAN puts the magnetic metals Cr, Fe and Co too low in energy beside many of their compounds, so one that has been made can seem unstable, most of all where that element is among its competing phases.", "A non-collinear magnetic order, of which none was calculated, may be lower.", "r²SCAN can give a metal moments that are too large, or that the real one lacks, and can choose the wrong order."], "caution": "The crystal's structure or ground state is in some doubt; see the notes after the results.", "values": {"mean_surface_energy_J_per_m2": 2.97, "work_function_eV": [5.14, 4.49], "mean_tensile_surface_stress_averaged_over_directions_N_per_m": 2.3, "outer_atoms_move_out_from_slab_middle_A": [{"Ir": -0.16}, {"Co": -0.18}], "moment_within_spheres_of_topmost_atoms_μB": [{"Co": 2.09}, {"Co": 2.19}], "their_moment_within_spheres_in_the_crystal_μB": [{"Co": 2.08}, {"Co": 2.08}]}, "structure": {"cell": {"a": 3.804, "c": 7.494}, "sites": [["Co", "2a", 0, 0, 0], ["Ir", "2b", 0, 0, 0.5], ["Ir", "4d", 0, 0.5, 0.25]], "relaxed_in": "r²SCAN", "starting_structure": "a calculated one from the Alexandria database", "slab": {"atoms": 16, "thickness_A": 13.6, "surface_cell": {"a": 3.8, "b": 4.61, "gamma": 114.4}}}, "ground_state": {"method": "r²SCAN", "program": "dft", "energy_above_hull_meV_per_atom": 3, "magnetic_order": "ferromagnetic"}, "notes_on_the_results": {"notes": ["Another cut of this face gives 2.96 J/m².", "The remaining notes are on the crystal's structure and ground state.", "Learned potentials relaxed some other structures of this formula and put them higher, and DFT didn't calculate them, so one may still be lower."]}, "run_times": {"this_property": ["The learned potential PET-OMat, first guess at the structure, which DFT may not use (4 atoms): 9 s on 4 vCPUs (AMD EPYC).", "The learned potential PET-OMat, screening and relaxations of candidate slabs, 3 runs (at most 96 atoms): from 25 s (1 face) to 86 s (13 faces) on 16 vCPUs (AMD EPYC), summing to 2.3 min.", "r²SCAN relaxation in a fixed cell (20 atoms, 56 k-points, spin-polarised, cell with vacuum, 5 steps): 41 s on 16 vCPUs (AMD EPYC).", "r²SCAN relaxation in a fixed cell (32 atoms, 48 k-points, spin-polarised, cell with vacuum, 5 steps): 10 s on one H100 GPU.", "r²SCAN single point, 3 runs (spin-polarised): from 3.0 min (4 atoms, 3,960 k-points) to 4.2 min (8 atoms, 1,920 k-points) on 4 vCPUs (Intel Xeon 6975P-C), summing to 11 min.", "r²SCAN single point (32 atoms, 96 k-points, spin-polarised, cell with vacuum): 8 s on one H100 GPU.", "r²SCAN relaxation in a fixed cell, 2 runs (100 k-points, spin-polarised, cell with vacuum): 58 s (12 atoms, 5 steps) and 3.2 min (16 atoms, 6 steps) on 16 vCPUs (Intel Xeon).", "r²SCAN single point, 2 runs (225 k-points, spin-polarised, cell with vacuum): 38 s (12 atoms) and 2.2 min (16 atoms) on 16 vCPUs (Intel Xeon).", "r²SCAN single point, 2 runs (4 atoms, spin-polarised): 2.0 min (4,050 k-points) and 2.2 min (4,500 k-points) on 4 vCPUs (Intel Xeon).", "Together these used 3.7 vCPU-hours and 18 s of an H100.", "These runs were for 4 cuts of its faces together."]}}